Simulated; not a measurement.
{"formula": "Zr2Pd2CuAgIn2", "space_group": "P-4m2", "property": "relaxed structure and formation energy", "method": {"name": "r²SCAN", "program": "dft", "known_error": "On alloys and other crystals with few anions or none in our tests, it missed measured formation enthalpies by 0.05 eV per atom and volumes by 1.5% on average. Its competing phases and elements may have used any of our builds. Put on one zero, their energies agreed within 0.13 meV per atom in nine of ten, but about one magnetic run in fifty ended in another state."}, "notes": ["A learned potential took the relaxation's first steps, and DFT finished it. No distortion of lower symmetry was looked for, except any that an order of spins or orbitals brings, so the crystal may be unstable against one.", "The hull is built from a list of measured and predicted phases of these elements, in the same method. Most of those were relaxed by a learned potential and then loosely by DFT, which in a few left the potential's cell as it was.", "In our tests the cohesive energies of 22 transition metals missed by 0.4 eV per atom on average, and a compound carries its elements' errors in proportion.", "The states at the Fermi level are averaged over about 0.1 eV.", "A label such as Pd1 counts that element's sites, in the structure's order.", "Our list of phases has no other structure of this formula, so none was compared."], "structure": {"cell": {"a": 4.628, "c": 6.647}, "sites": [["Zr", "2g", 0, 0.5, 0.2388], ["Pd", "1a", 0, 0, 0], ["Pd", "1c", 0.5, 0.5, 0.5], ["Cu", "1b", 0.5, 0.5, 0], ["Ag", "1d", 0, 0, 0.5], ["In", "2g", 0, 0.5, 0.7558]], "relaxed_in": "r²SCAN", "before_relaxation": {"source": "a calculated one from the Open Quantum Materials Database", "space_group": "P-4m2", "cell": {"a": 4.679, "c": 6.677}, "sites": [["Zr", "2g", 0, 0.5, 0.2398], ["Pd", "1a", 0, 0, 0], ["Pd", "1c", 0.5, 0.5, 0.5], ["Cu", "1b", 0.5, 0.5, 0], ["Ag", "1d", 0, 0, 0.5], ["In", "2g", 0, 0.5, 0.7559]]}}, "values": {"formation_energy_eV_per_atom": -0.503, "energy_above_hull_meV_per_atom": 19, "cohesive_energy_eV_per_atom": 4.4, "band_gap_eV": 0.0, "states_at_fermi_level_per_eV_per_atom": 0.37, "unenhanced_sommerfeld_coefficient_mJ_per_K2_per_mol_of_atoms": 0.86, "density_g_per_cm3": 9.29, "volume_Å3_per_atom": 17.8, "magnetic_order": "none", "dimensions_of_bonding": 3, "is_polar": false, "nearest_neighbours_Å": {"Zr–Cu": 2.81, "Zr–Pd": 2.81, "Pd–In": 2.83, "Ag–In": 2.87}, "neighbours": {"Zr": "4 Pd (2 at 2.81 and 2 at 2.89 Å), 2 Cu at 2.81 Å, 2 Ag at 2.89 Å and 6 In (1 at 3.21, 4 at 3.27 and 1 at 3.44 Å)", "Pd1": "4 Zr at 2.81 Å, 4 In at 2.83 Å, 4 Cu at 3.27 Å and 2 Ag at 3.32 Å", "Pd2": "4 In at 2.87 Å, 4 Zr at 2.89 Å, 4 Ag at 3.27 Å and 2 Cu at 3.32 Å", "Cu": "4 Zr at 2.81 Å, 4 In at 2.83 Å and 6 Pd (4 at 3.27 and 2 at 3.32 Å)", "Ag": "4 In at 2.87 Å, 4 Zr at 2.89 Å and 6 Pd (4 at 3.27 and 2 at 3.32 Å)", "In": "4 Pd (2 at 2.83 and 2 at 2.87 Å), 2 Cu at 2.83 Å, 2 Ag at 2.87 Å and 6 Zr (1 at 3.21, 4 at 3.27 and 1 at 3.44 Å)"}, "lowest_mixture_of_other_formulas": [{"formula": "ZrPdCuIn", "space_group": "F-43m", "share_of_atoms": 0.5, "formation_energy_eV_per_atom": -0.532, "structure_is_from": "our own calculations"}, {"formula": "ZrPdIn", "space_group": "P-62c", "share_of_atoms": 0.375, "formation_energy_eV_per_atom": -0.683, "structure_is_from": "our own calculations"}, {"formula": "Ag", "share_of_atoms": 0.125}], "energy_above_that_mixture_meV_per_atom": 19}, "notes_on_the_results": {"notes": ["The formation energy is relative to ω-Zr (lower in r²SCAN than its usual form), fcc Pd (ferromagnetic in r²SCAN, unlike the real metal; the moments lower that metal by about 10 meV per Pd atom), fcc Cu, fcc Ag and tetragonal In.", "No lower state came from starting with parallel or opposed spins."]}, "run_times": {"relaxation_and_ground_state": ["The learned potential PET-MAD, first guess at the structure, which DFT may not use (8 atoms): 13 s on 4 vCPUs (AMD EPYC).", "r²SCAN single point, 10 runs: from 12 s (8 atoms, 64 k-points, spin-polarised) to 45 s (16 atoms, 128 k-points, spin-polarised, light settings) on 4 vCPUs (AMD EPYC), summing to 3.5 min.", "r²SCAN single point, 2 runs (16 atoms, spin-polarised, light settings): 20 s (108 k-points) and 21 s (128 k-points) on 16 vCPUs (AMD EPYC).", "r²SCAN relaxation (8 atoms, 256 k-points, 4 steps): 22 s on 4 vCPUs (AMD EPYC).", "r²SCAN single point with band energies (8 atoms, 294 k-points, bands at 157 k-points): 31 s on 4 vCPUs (AMD EPYC).", "Together these used 29 vCPU-minutes."]}}